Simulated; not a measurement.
{"formula": "Ca2Ru2C3", "space_group": "P2_1/c", "property": "Mössbauer parameters", "of": {"nucleus": "99Ru"}, "method": {"name": "r²SCAN", "program": "dft", "known_error": "In our tests its isomer shifts missed 11 measured ones by 0.06 mm/s on average, of a range of 1.9."}, "notes": ["The parameters are for atoms at rest. Velocities are for the γ ray of 89.4 keV. The coupling is eQVzz, for the excited level's tabulated quadrupole moment Q of +231 mb (Stone, IAEA, INDC(NDS)-0833, 2021).", "The isomer shift is against Ru metal, from the density at the nucleus by a straight line that is fitted to the measured shifts of 11 sites. Four of those are complex ions, which we calculated in salts of our own choice. We haven't compared this nucleus's calculated couplings with measured ones."], "structure": {"cell": {"a": 5.801, "b": 5.902, "c": 6.724, "beta": 119.57}, "sites": [["Ca", "4e", 0.1836, 0.112, 0.4212], ["Ru", "4e", 0.335, 0.5962, 0.5651], ["C", "2a", 0, 0, 0], ["C", "4e", 0.3876, 0.6685, 0.2968]], "relaxed_in": "r²SCAN", "starting_structure": "a calculated one from the Alexandria database"}, "values": {"sites": {"Ru": {"isomer_shift_mm_per_s": 0.12, "quadrupole_coupling_mm_per_s": 0.63, "Vzz_1e21_V_per_m2": 8.12, "asymmetry": 0.55, "Vzz_axis": "at 28° to its shortest bond (to C)"}}}, "ground_state": {"method": "r²SCAN", "program": "dft", "energy_above_hull_meV_per_atom": 105, "magnetic_order": "none"}, "notes_on_the_results": {"notes": ["By Löwdin's projections, Ru's d orbitals hold 7.00 electrons, and dxy + dx²−y² − (dxz + dyz)/2 − dz² is +0.04, with z along the axis of Vzz. These counts move charge from anions to cations, so they compare only between sites with like neighbours, and to about 0.03 electron. A positive imbalance makes Vzz more positive, but uneven p orbitals, which aren't counted, often outweigh it."]}, "run_times": {"this_property": ["r²SCAN single point with electric field gradients, 2 runs (14 atoms): 12 s (490 k-points) and 18 s (990 k-points) on 16 vCPUs (AMD EPYC).", "r²SCAN single point (14 atoms, 490 k-points): 19 s on 16 vCPUs (AMD EPYC).", "Together these used 13 vCPU-minutes."]}}